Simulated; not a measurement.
{"formula": "TaNbIrPt", "space_group": "Pmmm", "property": "Mössbauer parameters", "of": {"nucleus": "193Ir"}, "method": {"name": "r²SCAN", "program": "dft", "known_error": "These runs use's own PAW data, which differ from the ground state's."}, "notes": ["Spin–orbit coupling is left out, which can move the gradients at and beside Ta, Ir and Pt. In our tests it moved some heavy elements' by next to nothing, and Bi's in Bi₂Se₃ by over half."], "structure": {"cell": {"a": 3.987, "b": 4, "c": 4.001}, "sites": [["Ta", "1a", 0, 0, 0], ["Nb", "1g", 0, 0.5, 0.5], ["Ir", "1d", 0.5, 0, 0.5], ["Pt", "1f", 0.5, 0.5, 0]], "relaxed_in": "r²SCAN", "starting_structure": "a calculated one from the Alexandria database"}, "values": {"sites": {"Ir": {"isomer_shift_mm_per_s": 0.84, "quadrupole_splitting_mm_per_s": -1.11, "Vzz_1e21_V_per_m2": -7.22, "asymmetry": 0.01, "Vzz_axis": "along a"}}}, "ground_state": {"method": "r²SCAN", "program": "dft", "energy_above_hull_meV_per_atom": 4, "magnetic_order": "none"}, "notes_on_the_results": {"notes": ["The parameters are for atoms at rest. Velocities are for the γ ray of 73 keV. The splitting has the sign of eQVzz, for the ground level's tabulated quadrupole moment Q of +751 mb (Stone, IAEA, INDC(NDS)-0833, 2021).", "By Löwdin's projections in the DFT code, Ir's d orbitals hold 7.92 electrons, and dxy + dx²−y² − (dxz + dyz)/2 − dz² is −0.01, with z along the axis of Vzz. These counts move charge from anions to cations, so they compare only between sites with like neighbours, and to about 0.03 electron. A positive imbalance makes Vzz more positive, but uneven p orbitals, which aren't counted, often outweigh it.", "The isomer shift is against Ir metal, from the density at the nucleus by a straight line that is fitted to the measured shifts of 7 sites. So few sites make the known error itself unsure, and five of them are complex ions, which we calculated in salts of our own choice."]}, "run_times": {"this_property": ["r²SCAN single point with electric field gradients (4 atoms, 15,200 k-points): 5.8 min on 4 vCPUs (Intel Xeon).", "r²SCAN single point with electric field gradients on a coarser k-mesh as a check (4 atoms, 6,300 k-points): 2.7 min on 4 vCPUs (Intel Xeon).", "r²SCAN single point (4 atoms, 3,168 k-points): 35 s on 4 vCPUs (AMD EPYC).", "Together these used 36 vCPU-minutes."]}}